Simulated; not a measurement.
{"formula": "Mg2Zn5Ga3", "space_group": "Ibam", "property": "Bader charges", "method": {"name": "r²SCAN, with Bader's analysis of the density", "program": "our DFT code", "known_error": "In our tests on over 100 crystals, our DFT code's and VASP's mean charges of an element differed by 0.01 e in the median, and by about 0.3 e at most, in perchlorates, where our DFT code's match a calculation with all the electrons."}, "notes": ["Sites are numbered by element in the order of the structure's list, and are given only where an element's atoms differ by 0.05 e or more.", "A Bader charge is not an oxidation state: in a salt it's usually smaller, and in an alloy it also counts how the atoms share the space.", "Our own script averages the atoms' charges, and gives any maximum of the density on a bond between two like atoms of a non-metal or metalloid to those atoms.", "Electrons between the atoms, as in an electride, count as an atom's unless the density has a maximum there."], "structure": {"cell": {"a": 10.845, "b": 11.62, "c": 5.44}, "sites": [["Mg", "8j", 0.1258, 0.2434, 0], ["Zn", "4a", 0, 0, 0.25], ["Zn", "8f", 0.2512, 0, 0.25], ["Zn", "8j", 0.1241, 0.6465, 0], ["Ga", "4b", 0.5, 0, 0.25], ["Ga", "8j", 0.1272, 0.8544, 0]], "relaxed_in": "r²SCAN", "starting_structure": "a calculated one from the Alexandria database"}, "values": {"mean_charges_e": {"Mg": 1.57, "Zn": -0.26, "Ga": -0.61}, "charges_of_unlike_sites_e": {"Zn1": -0.04, "Zn2": -0.05, "Zn3": -0.59, "Ga1": -0.13, "Ga2": -0.84}, "mean_basin_volumes_Å3": {"Mg": 7.4, "Zn": 18.1, "Ga": 22.0}}, "ground_state": {"method": "r²SCAN", "program": "our DFT code", "energy_above_hull_meV_per_atom": 60, "magnetic_order": "none"}, "run_times": {"this_property": ["Our DFT code, r²SCAN single point with Bader charges (20 atoms, 320 k-points): 44 s on 16 vCPUs (Intel Xeon)."]}}